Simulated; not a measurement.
{"formula": "Rb2LaAcSe4", "space_group": "P2/m", "property": "band gap", "method": {"name": "HSE06, without phonons or spin–orbit coupling, but for the values that name the coupling", "program": "dft", "known_error": "In our tests on 150 semiconductors to which it gave 1 to 4 eV, HSE06 missed the measured gap by 0.3 eV on average, and was up to about 1 eV too narrow in ionic ones."}, "notes": ["The change that spin–orbit coupling makes to the gap is from HSE06 made self-consistent with it.", "In our tests on 16 gaps under 4 eV, HSE06 with the coupling was 0.2 eV narrower than measured on average, and it can be 1 eV narrower in an ionic crystal.", "Coordinates of k are in the reciprocal axes of the conventional cell."], "values": {"band_gap_eV": 3.11, "gap_type": "indirect, but nearly direct", "valence_top_at": "Γ", "conduction_bottom_at": "zone-boundary point k = (0.5, 0.5, −0.5)", "least_direct_gap_eV": 3.13, "least_direct_gap_at": "Γ", "band_gap_with_spin_orbit_eV": 2.95, "least_direct_gap_with_spin_orbit_eV": 2.97}, "structure": {"cell": {"a": 7.814, "b": 4.51, "c": 8.315, "beta": 108.24}, "sites": [["Rb", "1a", 0, 0, 0], ["Rb", "1e", 0.5, 0.5, 0], ["La", "1f", 0, 0.5, 0.5], ["Ac", "1g", 0.5, 0, 0.5], ["Se", "2m", 0.2288, 0, 0.706], ["Se", "2n", 0.2567, 0.5, 0.2904]], "relaxed_in": "r²SCAN+rVV10", "starting_structure": "a calculated one from the Alexandria database"}, "ground_state": {"method": "r²SCAN+rVV10", "program": "dft", "energy_above_hull_meV_per_atom": 3, "band_gap_eV": 2.67, "band_gap_with_spin_orbit_eV": 2.52, "magnetic_order": "none"}, "run_times": {"this_property": ["HSE06 single point with band energies, 2 runs (8 atoms): 19 s (18 k-points, bands at 1 k-point) and 39 s (45 k-points, bands at 7 k-points) on 16 vCPUs (Intel Xeon).", "HSE06+SOC single point with band energies (8 atoms, 18 k-points, bands at 1 k-point): 11 min on 32 vCPUs (Intel Xeon).", "Together these used 5.9 vCPU-hours."]}}